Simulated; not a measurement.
{"material": "amorphous SiO₂/largely crystalline HfO₂ with an oxide layer of 50% La and 50% Lu", "family": "dipole layers between amorphous silica and largely crystalline hafnia", "design": {"dopant": "La", "codopant": "Lu", "share": 50}, "added_cations_1e14_per_cm2": {"La": 3.63, "Lu": 3.63}, "method": "Learned potentials made this structure. NEP89 quenched the two films, and PET-MAD relaxed them, and then, with every mass set to 25 u, melted the middle of the stack at 5000 K, held it at 3200 K for 4.5 ps, cooled it to 1400 K in 9 ps and then to 100 K, and relaxed it. r²SCAN at 500 eV (PAW, Γ point, dipole correction) then relaxed it for up to 12 steps, towards 0.12 eV/Å. Atoms tagged 0 stayed where the potentials put them, and those tagged 2 moved as one body. The undoped stacks' and crystalline oxides' values were calculated beforehand in the DFT code, with the same PAW files. A threshold shift is the vacuum step of a blank, which is the same stack with a layer of HfO₂, less this stack's.", "check_against_measurements": "This method missed its check: for six elements, differences between mean shifts were 0.32 V off, where 0.25 was allowed and predicting no change gives 0.44. That supports a large change's direction, and not its size. The other quantities are unchecked. No measured shift was compared for Lu.", "limits": "There is no silicon channel, gate metal or fixed charge, and the layer was put at the interface by hand. The potentials have no explicit long-range electrostatics. PET-MAD's energies favour large dipoles more than r²SCAN's do, so it probably exaggerates differences between layers. The slab's free faces can set its gap. The melt's height is fixed by an assumed volume for each oxide, which the added thickness mostly repeats.", "note": "This is one small glass. Its step scatters from glass to glass by 0.6 to 1.2 V, depending on the layer, so only the mean of many is a prediction. A state's shares are as the DFT code divides it among the atoms, and another division would give other shares.", "zero_of_the_shifts": "The blank only adds HfO₂ to HfO₂, which should shift nothing, yet its vacuum step lies 0.26 ± 0.05 V from that of the stack with no layer, for an unknown cause. So the zero of these shifts is unsure by about that much, and those from the blank were mostly more negative than the measured ones.", "threshold_shift_of_all_cells_V": {"mean": -0.413, "standard_error": 0.068, "cells": 128, "mean_from_the_stack_with_no_layer": -0.148}, "r2SCAN": {"vacuum_step_hafnia_less_silica_eV": -0.216, "slab_gap_eV": 3.689, "highest_filled_state_shares": {"Si": 0.0, "O": 0.76, "Hf": 0.01, "La": 0.08, "Lu": 0.14}, "lowest_empty_state_shares": {"Si": 0.27, "O": 0.69, "Hf": 0.0, "La": 0.02, "Lu": 0.01}, "threshold_shift_V": -1.032, "largest_force_left_eV_per_angstrom": 0.11, "dopants": {"La": {"effective_coordination_number": 4.98, "oxygen_bond_angstrom": 2.395, "share_of_its_oxygens_on_Si": 0.32, "share_of_its_oxygens_on_Hf": 0.47}, "Lu": {"effective_coordination_number": 4.9, "oxygen_bond_angstrom": 2.175, "share_of_its_oxygens_on_Si": 0.47, "share_of_its_oxygens_on_Hf": 0.29}}, "Si_O_Si_bridges": 43, "oxygens_on_one_Si": 10, "O_O_bonds": 0}, "structure_from_the_learned_potentials": {"cell_angstrom": [10.5, 10.5, 29.0], "elements": "Si O O O O O O Si O Si O O Si O Si Si O O O O O O O Si O Si Si Si O Si O O Si O Si O O O Si Si O O O O O O Si Si O O O O O O Si Si O O O O O Si Si O O O O Si O Si O Si Hf O O Hf O O Hf Hf Hf O O Hf O O Hf O O O O O O Hf Hf O O Hf O O O O O O O O Hf O O Hf O O Hf Hf O O Hf O O O O O O Hf O Hf O O O Hf O O O Hf Hf Hf Hf O O O O O Hf Hf La O La Lu O O O Lu Lu O Lu O La O O O O O O La", "tags": "11101010101011101001100101010110001111101001011000011100110100110100000121111222111222112121221211121112111222122122121122212111121221212121222211111111111111111111", "positions_angstrom": [[8.003, 2.198, 13.722], [1.222, 8.959, 12.468], [4.733, 1.314, 11.71], [4.388, 4.452, 6.014], [3.883, 5.224, 12.289], [7.135, 4.186, 5.947], [2.087, 1.845, 11.685], [8.097, 5.47, 6.322], [5.952, 3.673, 11.499], [2.338, 1.19, 5.758], [6.449, 1.543, 9.763], [5.652, 2.505, 7.391], [5.701, 6.277, 8.945], [7.118, 6.591, 9.704], [9.782, 4.528, 13.783], [0.326, 8.301, 8.383], [9.731, 8.706, 13.913], [5.387, 7.601, 7.992], [7.51, 8.94, 6.925], [7.226, 1.514, 12.359], [9.061, 5.437, 14.907], [2.685, 3.723, 7.726], [7.8, 0.941, 7.516], [0.628, 2.073, 10.917], [9.202, 10.196, 5.37], [6.117, 2.073, 11.286], [0.176, 9.542, 5.701], [5.421, 4.636, 12.77], [9.549, 5.746, 5.622], [3.335, 1.154, 10.936], [9.624, 5.611, 10.184], [5.148, 8.707, 5.73], [6.307, 1.23, 8.163], [0.181, 9.492, 7.315], [2.073, 8.816, 11.096], [6.326, 5.958, 12.992], [9.316, 7.871, 8.974], [4.378, 6.04, 9.855], [8.653, 6.37, 9.147], [5.132, 10.328, 5.986], [4.995, 3.711, 14.004], [1.743, 5.409, 5.786], [5.978, 4.854, 8.228], [0.169, 3.521, 11.433], [0.517, 6.892, 7.593], [3.47, 1.837, 9.462], [3.264, 6.01, 11.023], [0.481, 6.482, 6.019], [0.49, 7.967, 5.233], [2.345, 2.781, 5.301], [3.814, 0.568, 5.441], [3.108, 7.592, 11.4], [1.262, 8.57, 9.692], [8.714, 3.512, 13.086], [2.765, 4.144, 6.156], [6.256, 7.944, 6.661], [10.165, 0.849, 11.137], [7.613, 8.612, 12.21], [8.501, 5.274, 7.898], [3.07, 10.058, 10.852], [6.557, 0.323, 5.323], [7.849, 10.387, 6.254], [0.847, 8.751, 14.105], [1.756, 5.505, 10.706], [1.267, 0.123, 5.129], [0.935, 2.394, 9.345], [5.297, 0.058, 7.612], [2.272, 2.344, 8.472], [1.971, 1.234, 7.342], [5.749, 4.013, 6.837], [7.004, 6.656, 6.042], [0.244, 5.095, 11.19], [9.956, 2.276, 23.436], [4.627, 0.076, 19.673], [7.322, 3.948, 20.24], [1.04, 2.141, 19.497], [9.87, 0.932, 19.941], [3.558, 4.025, 23.863], [2.116, 7.524, 22.341], [4.707, 5.774, 23.429], [2.213, 0.451, 16.476], [6.722, 8.592, 17.719], [1.6, 3.949, 16.936], [9.955, 5.776, 23.444], [5.956, 5.774, 21.844], [5.998, 0.523, 23.81], [8.262, 2.156, 19.343], [4.306, 4.224, 16.668], [8.807, 7.527, 23.871], [9.856, 7.431, 19.928], [8.81, 0.532, 23.871], [4.711, 7.965, 19.448], [8.808, 4.024, 23.866], [4.705, 9.271, 23.434], [10.434, 9.467, 19.856], [0.706, 9.269, 21.859], [1.873, 0.235, 20.179], [0.832, 6.024, 19.716], [3.429, 9.604, 17.337], [0.75, 4.027, 23.809], [7.183, 7.436, 20.203], [4.642, 4.35, 19.637], [6.824, 8.274, 14.867], [3.234, 9.272, 22.047], [7.293, 5.756, 18.091], [8.622, 9.409, 18.957], [0.831, 7.413, 16.917], [8.486, 2.277, 22.047], [0.75, 0.526, 23.809], [7.372, 7.526, 22.337], [6.149, 2.344, 18.333], [3.558, 7.524, 23.862], [9.957, 9.275, 23.446], [3.116, 4.362, 18.193], [8.485, 9.278, 22.06], [3.23, 5.774, 22.046], [8.463, 7.372, 18.326], [0.713, 2.275, 21.854], [7.311, 2.68, 15.064], [7.085, 0.677, 20.251], [0.704, 5.779, 21.857], [3.237, 2.273, 22.052], [5.999, 4.031, 23.809], [4.97, 2.106, 19.813], [3.559, 0.522, 23.865], [6.346, 9.273, 19.602], [3.393, 1.754, 15.646], [1.095, 8.984, 18.193], [1.97, 7.645, 20.294], [7.373, 0.527, 22.343], [1.784, 4.176, 20.089], [8.484, 5.777, 22.056], [5.998, 7.52, 23.805], [6.218, 5.552, 19.711], [7.37, 4.027, 22.337], [3.15, 9.146, 19.314], [4.705, 2.274, 23.442], [9.927, 3.393, 19.151], [5.959, 2.28, 21.859], [8.573, 1.799, 17.457], [0.749, 7.526, 23.819], [5.959, 9.27, 21.852], [2.12, 4.024, 22.336], [2.122, 0.523, 22.338], [8.316, 10.262, 16.298], [3.166, 2.338, 18.871], [5.365, 8.345, 12.768], [5.229, 8.982, 16.116], [1.344, 7.447, 14.959], [9.46, 8.087, 16.677], [4.112, 8.843, 14.345], [9.007, 10.123, 12.401], [5.564, 2.41, 16.174], [0.914, 1.378, 17.607], [8.155, 7.154, 13.829], [10.195, 5.994, 17.903], [2.774, 3.863, 14.854], [2.209, 6.294, 18.141], [8.898, 0.892, 14.096], [1.21, 10.048, 15.016], [6.1, 0.338, 16.097], [10.319, 5.654, 12.669], [0.439, 3.675, 14.493], [9.793, 3.763, 16.773]]}, "structure_after_r2SCAN": {"cell_angstrom": [10.5, 10.5, 29.0], "elements": "Si O O O O O O Si O Si O O Si O Si Si O O O O O O O Si O Si Si Si O Si O O Si O Si O O O Si Si O O O O O O Si Si O O O O O O Si Si O O O O O Si Si O O O O Si O Si O Si Hf O O Hf O O Hf Hf Hf O O Hf O O Hf O O O O O O Hf Hf O O Hf O O O O O O O O Hf O O Hf O O Hf Hf O O Hf O O O O O O Hf O Hf O O O Hf O O O Hf Hf Hf Hf O O O O O Hf Hf La O La Lu O O O Lu Lu O Lu O La O O O O O O La", "tags": "11101010101011101001100101010110001111101001011000011100110100110100000121111222111222112121221211121112111222122122121122212111121221212121222211111111111111111111", "positions_angstrom": [[7.999, 2.526, 13.61], [1.182, 9.138, 12.354], [4.696, 1.34, 11.694], [4.388, 4.452, 6.014], [3.671, 5.15, 12.188], [7.135, 4.186, 5.947], [1.988, 1.646, 11.609], [8.097, 5.47, 6.322], [5.784, 3.775, 11.35], [2.338, 1.19, 5.758], [6.418, 1.561, 9.755], [5.652, 2.505, 7.391], [5.713, 6.282, 8.95], [7.13, 6.596, 9.691], [9.703, 4.794, 13.599], [0.326, 8.301, 8.383], [9.54, 8.877, 13.611], [5.387, 7.601, 7.992], [7.51, 8.94, 6.925], [7.154, 1.751, 12.328], [8.944, 5.775, 14.619], [2.685, 3.723, 7.726], [7.8, 0.941, 7.516], [0.577, 2.066, 10.852], [9.202, 10.196, 5.37], [6.025, 2.183, 11.235], [0.176, 9.542, 5.701], [5.268, 4.738, 12.636], [9.549, 5.746, 5.622], [3.317, 1.095, 10.906], [9.582, 5.505, 10.145], [5.148, 8.707, 5.73], [6.307, 1.23, 8.163], [0.181, 9.492, 7.315], [2.052, 8.845, 11.052], [6.084, 6.117, 12.767], [9.339, 7.848, 9.004], [4.386, 6.105, 9.852], [8.656, 6.351, 9.15], [5.132, 10.328, 5.986], [4.94, 3.812, 13.895], [1.743, 5.409, 5.786], [5.978, 4.854, 8.228], [0.305, 3.531, 11.446], [0.517, 6.892, 7.593], [3.458, 1.82, 9.454], [3.186, 6.013, 10.919], [0.481, 6.482, 6.019], [0.49, 7.967, 5.233], [2.345, 2.781, 5.301], [3.814, 0.568, 5.441], [2.968, 7.55, 11.406], [1.288, 8.629, 9.633], [8.626, 3.819, 12.825], [2.765, 4.144, 6.156], [6.256, 7.944, 6.661], [9.988, 0.944, 10.976], [7.318, 8.892, 12.032], [8.501, 5.274, 7.898], [3.194, 9.975, 10.794], [6.557, 0.323, 5.323], [7.849, 10.387, 6.254], [0.638, 8.945, 13.921], [1.737, 5.506, 10.412], [1.267, 0.123, 5.129], [0.916, 2.436, 9.298], [5.297, 0.058, 7.612], [2.272, 2.344, 8.472], [1.971, 1.234, 7.342], [5.749, 4.013, 6.837], [7.004, 6.656, 6.042], [0.302, 5.082, 11.073], [9.763, 2.65, 23.215], [4.448, 0.442, 19.466], [7.126, 4.331, 20.022], [0.875, 2.505, 19.268], [9.706, 1.297, 19.752], [3.365, 4.398, 23.642], [1.923, 7.897, 22.12], [4.514, 6.147, 23.208], [1.985, 0.726, 16.263], [6.545, 9.019, 17.498], [1.407, 4.286, 16.772], [9.762, 6.149, 23.224], [5.763, 6.148, 21.623], [5.805, 0.897, 23.59], [8.108, 2.539, 19.206], [4.106, 4.576, 16.431], [8.614, 7.9, 23.651], [9.677, 7.807, 19.714], [8.617, 0.906, 23.65], [4.539, 8.314, 19.252], [8.615, 4.398, 23.646], [4.512, 9.644, 23.214], [10.277, 9.833, 19.643], [0.513, 9.642, 21.639], [1.694, 0.593, 19.957], [0.639, 6.375, 19.499], [3.267, 9.973, 17.147], [0.556, 4.4, 23.588], [7.014, 7.82, 19.98], [4.466, 4.725, 19.403], [6.463, 8.436, 14.633], [3.041, 9.646, 21.826], [7.088, 6.15, 17.873], [8.481, 9.788, 18.707], [0.642, 7.77, 16.71], [8.292, 2.65, 21.826], [0.557, 0.899, 23.588], [7.178, 7.899, 22.117], [5.938, 2.69, 18.089], [3.365, 7.897, 23.641], [9.764, 9.648, 23.226], [2.935, 4.73, 17.978], [8.292, 9.651, 21.839], [3.037, 6.148, 21.825], [8.285, 7.747, 18.12], [0.52, 2.648, 21.633], [7.364, 3.088, 14.953], [6.914, 1.039, 20.037], [0.511, 6.152, 21.637], [3.044, 2.646, 21.832], [5.806, 4.404, 23.589], [4.784, 2.487, 19.581], [3.366, 0.895, 23.645], [6.154, 9.651, 19.398], [3.177, 2.039, 15.463], [0.924, 9.362, 17.958], [1.773, 8.018, 20.072], [7.18, 0.9, 22.122], [1.614, 4.554, 19.88], [8.29, 6.15, 21.836], [5.805, 7.894, 23.584], [6.021, 5.947, 19.494], [7.176, 4.4, 22.117], [2.98, 9.502, 19.114], [4.512, 2.647, 23.221], [9.759, 3.775, 18.986], [5.766, 2.654, 21.638], [8.402, 2.174, 17.329], [0.556, 7.9, 23.598], [5.766, 9.643, 21.632], [1.927, 4.397, 22.116], [1.929, 0.896, 22.118], [8.207, 10.665, 16.214], [2.976, 2.712, 18.672], [5.078, 8.692, 12.621], [5.044, 9.4, 15.912], [1.152, 7.645, 14.761], [9.268, 8.433, 16.446], [3.853, 9.354, 14.173], [8.726, 10.393, 12.286], [5.446, 2.774, 15.893], [0.724, 1.702, 17.394], [7.848, 7.386, 13.613], [9.994, 6.359, 17.699], [2.57, 4.122, 14.696], [2.017, 6.659, 17.919], [8.888, 1.219, 13.98], [0.925, 10.219, 14.894], [6.009, 0.717, 15.747], [10.515, 5.765, 12.519], [0.208, 3.851, 14.415], [9.572, 4.125, 16.594]]}, "run_times": ["melt and quench of 2 cells with the learned potential PET-MAD, 64 runs (164 atoms): 2,017 to 5,329 s each on 4 vCPUs (AMD EPYC, Intel Xeon).", "r²SCAN relaxation, 128 runs (164 atoms): 129 to 757 s each on 16 vCPUs (AMD EPYC, Intel Xeon).", "HSE06 single point, 4 runs (164 atoms): 446 to 732 s each on 16 vCPUs (AMD EPYC, Intel Xeon)."]}